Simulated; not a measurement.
{"formula": "ScAuSn", "space_group": "F-43m", "property": "pair of antisites", "of": {"defect": "Au and Sn on each other's sites", "charge": 0}, "method": {"name": "r²SCAN supercell, relaxed in a fixed cell", "program": "dft", "known_error": "It wasn't checked against measurement; in our tests larger cells changed it by up to 0.52 eV, and may change it by more where the two atoms aren't neighbours or leave their sites."}, "notes": ["Two nearby atoms of unlike elements, from among Au, Sc and Sn, were exchanged in a supercell of 60 atoms that repeats every 12.1 Å, and all atoms were relaxed in the fixed cell.", "Only the neutral defect was calculated, though in a crystal with a gap a charged one may cost less.", "The values leave out spin–orbit coupling.", "The remaining notes are on the crystal's structure and ground state.", "In an intermetallic compound, boride, carbide or silicide of a transition metal, the gap in r²SCAN can be too wide as well as too narrow.", "With spin–orbit coupling a gap in r²SCAN is usually too narrow, so it needn't be nearer the real one than the gap without."], "values": {"energy_to_exchange_two_nearby_atoms_eV": 2.98}, "structure": {"cell": {"a": 6.464}, "sites": [["Sc", "4a", 0, 0, 0], ["Au", "4c", 0.25, 0.25, 0.25], ["Sn", "4b", 0.5, 0.5, 0.5]], "relaxed_in": "r²SCAN", "starting_structure": "a measured one from the Crystallography Open Database"}, "ground_state": {"method": "r²SCAN", "program": "dft", "energy_above_hull_meV_per_atom": 0, "magnetic_order": "none"}, "notes_on_the_results": {"notes": ["The cheapest pair that stays exchanged is Au–Sn (2.80 Å), whose exchange takes 2.98 eV.", "The mean distance to the atoms that were nearest to each site goes from 2.80 to 2.91 Å with Sn on Au's site (4 Sc, 3 Sn and 1 Au, which end at 2.81 to 2.99 Å) and from 2.80 to 2.86 Å with Au on Sn's site (1 Sn and 3 Au).", "The crystal's gap in r²SCAN is 0.23 eV, and the swap leaves no level deep in it, and no free electrons or holes.", "A learned potential (PET-OMat) gave DFT its first guesses, and found no other low minimum by pushing the atoms around this pair, leaving aside any in which it goes back. Also relaxed: Sc–Sn (3.23 Å), 1.16 eV higher; Au–Sc (5.36 Å), 3.89 eV higher. Au–Sc (2.80 Å) doesn't count, since on relaxing one of the two atoms goes back to its own site."]}, "run_times": {"this_property": ["The learned potential PET-OMat, relaxations of a supercell with an antisite pair, 2 runs (60 atoms): 33 s (3 defect positions) and 43 s (1 defect position) on 16 vCPUs (Intel Xeon).", "r²SCAN relaxation in a fixed cell, 6 runs (60 atoms, 2×2×2 k-mesh): from 40 s (4 steps) to 2.4 min (16 steps) on 16 vCPUs (AMD EPYC), summing to 6.4 min.", "r²SCAN single point, 9 runs (60 atoms): from 42 s to 3.2 min (both of those: 2×2×2 k-mesh, spin-polarised) on 16 vCPUs (AMD EPYC), summing to 13 min.", "r²SCAN single point, 2 runs (3 atoms): 4 s (160 k-points) and 6 s (540 k-points) on 4 vCPUs (AMD EPYC).", "Together these used 5.5 vCPU-hours.", "Its runs, timed or not, include those on the perfect crystal."]}}